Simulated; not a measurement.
{"formula": "NaGa2I3", "space_group": "I4/mmm", "property": "refractive index and optical absorption", "method": {"name": "r²SCAN+rVV10 by independent particles, moved to HSE06's gap, without excitons, local fields, phonons or spin–orbit coupling", "program": "dft", "known_error": "In our tests on 54 crystals with direct gaps over 1.2 eV, it missed the refractive index measured below the gap by 3% on average, while Abbe numbers were about a quarter too high, and absorption near the edge was often only half the measured."}, "notes": ["If p, d or f levels of I form a band edge, spin–orbit coupling mixes them, which can shrink the spread between polarisations.", "The onsets share the error of HSE06's gap. In our tests on 31 oxides and halides of Zn, Cd, Ga, In, Ge, Sn or Sb, HSE06's gap was nearly always narrower than the measured one, by 0.55 eV on average.", "Coordinates of k are in the reciprocal axes of the conventional cell.", "The remaining notes are on the crystal's structure and ground state.", "The gap of a halide in r²SCAN+rVV10 is typically 25 to 35% too narrow, by our tests."], "values": {"refractive_index_at_long_wavelengths": 2.55, "electronic_permittivity": 6.49, "refractive_index_at_589_nm": 2.93, "refractive_index_at_589_nm_by_polarisation": {"across c": 3.03, "along c": 2.71}, "birefringence_at_long_wavelengths": 0.144, "birefringence_at_589_nm": 0.328, "abbe_number": null, "onset_of_direct_absorption_at_1_per_μm_eV": 2.21, "onset_above_band_gap_eV": 0.02, "onset_of_direct_absorption_at_10_per_μm_eV": 2.86, "direct_absorption_at_589_nm_per_μm": 0, "efficiency_of_an_ideal_solar_cell_0.5_μm_thick_by_direct_absorption_percent": 17.7}, "structure": {"cell": {"a": 4.578, "c": 19.449}, "sites": [["Na", "2a", 0, 0, 0], ["Ga", "4e", 0, 0, 0.3342], ["I", "2b", 0, 0, 0.5], ["I", "4e", 0, 0, 0.1634]], "relaxed_in": "r²SCAN+rVV10", "starting_structure": "a calculated one from the Alexandria database"}, "ground_state": {"method": "r²SCAN+rVV10", "program": "dft", "energy_above_hull_meV_per_atom": 96, "magnetic_order": "none"}, "notes_on_the_results": {"notes": ["Every transition is moved up by 0.33 eV, which makes the least direct gap 2.21 eV, as in HSE06. The band gap in HSE06 is 2.19 eV, and without phonons nothing is absorbed between the two.", "The transition across r²SCAN+rVV10's least direct gap, at the zone-boundary point k = (0.5, 0, 0.5), is allowed: its Kane energy 2|p|²/m is 1.31 eV, as a mean over polarisations (1.9 across c and 0.16 along c).", "Some polarisation reaches 1 per μm at 2.21 eV, and at 2.59 eV all of them do, a spread of 0.38 eV. By axis, it is first reached at 2.21 eV across c and 2.59 eV along c.", "Up to 9 eV, the mean ε₂, smoothed by 0.1 eV, has peaks of 10 at 3.9 eV, 9.2 at 4.8 eV and 5.2 at 7.5 eV.", "The mean index rises by 0.3312 from 656 to 486 nm, for an Abbe number of 5.8, which doesn't count, since the crystal absorbs at or near those wavelengths.", "Sunlight (AM1.5G) offers 10.8 mA/cm² above the band gap of 2.19 eV, of which a film 500 nm thick on a mirror, with no reflection at its front, absorbs 10.2. With only the radiative loss of a perfect absorber with that gap, a film's efficiency would be 17.7%."]}, "run_times": {"this_property": ["HSE06 single point with band energies (6 atoms, 75 k-points, bands at 2 k-points): 15 s on 16 vCPUs (Intel Xeon).", "r²SCAN+rVV10 single point with independent-particle optics (6 atoms, 72 k-points, 79 bands, k·p interpolation between the k-points): 27 s on 4 vCPUs (Intel Xeon).", "r²SCAN+rVV10 single point with independent-particle optics (6 atoms, 72 k-points, 1 k-point for the optics, 13 empty bands): 16 s on 4 vCPUs (Intel Xeon).", "Together these used 6.9 vCPU-minutes."]}}